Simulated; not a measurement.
{"material": "amorphous TiO₂ on Ge", "family": "amorphous insulators on silicon, germanium and other cubic channels", "design": {"channel": "Ge", "host": "Ti", "guest": null, "share": 0.2, "nitrogen": 0}, "what": "one periodic stack of amorphous TiO₂ and Ge(001), with two interfaces", "formula": "Ti42Ge88O100", "method": "A stack is periodic, with two abrupt interfaces on Ge(001), and has no native oxide, interlayer, hydrogen or fixed charge. The insulator has just enough extra anions to take the electrons of the faces' cut bonds. The insulator was melted and quenched between the faces by the learned potential PET-MAD, with every mass set to 25 u, under restraints that keep the channel whole, its back bonds free of anions, the anions apart and the film unpolarised. Then r²SCAN relaxed it for up to about eight steps at one k-point, with the channel's inner planes held, and lined up the two sides by the potentials at their atoms. The insulator's edges are medians over 6 cells of the glass alone, which PET-MAD quenched and r²SCAN relaxed. They are from PBE0 with 1/ε∞ of exact exchange, in one snapshot of PET-MAD's zero-point and 300 K vibrations. The channel's edges are HSE06's at r²SCAN's lattice, with the valence edge raised as spin–orbit coupling raises r²SCAN's. The code is our DFT code, but for the channel's lattice and spin–orbit shift and the glass's ε∞, which are VASP's.", "check_against_measurements": {"summary": "This method failed its check, against internal photoemission from one group on 12 channels and photoemission from seven groups on silicon. Between channels, a change in the insulator's conduction edge over the channel's valence edge was 0.68 eV off (root mean square), where 0.5 was allowed and predicting no change gives 0.70. A change of insulator was 0.69 eV off for electrons, against 0.64, and 0.87 for holes, against 0.92. Without silica, both were about twice as far off as predicting no change. Against internal photoemission, the conduction edges of insulators other than silica lay 0.5 eV too low on silicon, on average, and 0.5 eV too high on germanium. Barriers for holes were 0.7 eV too high on average, and Al₂O₃'s and HfO₂'s on silicon 0.9 to 2.3 eV too high. Nine of the alloy channels weren't compared, SiGe among them. The channel's gap, which the barrier for electrons subtracts, is unchecked, as are the density, the permittivity and the bonds.", "properties": {}}, "caveats": ["The potential feels no long-range field, and it sets where the ions near the interface end up, and so the interface's dipole. Melting eight pairs again in r²SCAN moved their mean barriers by up to 0.7 eV, and the standard errors leave that out.", "A stack has a gap if r²SCAN gives it over 0.3 eV at its one k-point. The others are averaged in, and the mean is unsound if they are the majority.", "By our own rule, a cell is partly crystallised if its cations' strongest Bragg peak is over half a perfect crystal's. Glassy ones have 0.15 to 0.4 of it, and some lie between.", "The hybrid's gaps of these glasses can miss those of real films by about 2 eV either way. Silica's is 9.9 eV against a measured 8.9 (Afanas'ev and Stesmans, 2000)."], "this_stack": {"electron_barrier_ev": 0.767, "hole_barrier_ev": 3.276, "r2scan_gap_at_one_k_point_ev": 0.917}, "mean_of_all_stacks": {"electron_barrier_ev": 0.962, "hole_barrier_ev": 3.081, "percent_with_a_gap": 100.0}, "partly_crystallised": false, "strongest_bragg_peak_of_the_cations": 0.22, "mean_atom_of_the_channel_faces": {"bonds_to_insulator_anions": 2.188, "bonds_to_insulator_cations": 0.062, "bonds_along_the_face": 0.0, "share_with_under_four_bonds": 0.0}, "largest_force_left_ev_angstrom": 0.07, "quench_ps": 14.4, "structure_from_learned_potential": {"lattice_angstrom": [[11.361, 0.0, 0.0], [0.0, 11.361, 0.0], [0.0, 0.0, 31.837]], "sites_fractional": [["Ge", 0.0123, 0.0214, 0.4408], ["Ge", 0.2347, 0.2274, 0.4474], ["Ge", 0.0256, 0.5201, 0.442], ["Ge", 0.2338, 0.7271, 0.4485], ["Ge", 0.5203, 0.0076, 0.4499], ["Ge", 0.7241, 0.2367, 0.4444], ["Ge", 0.5404, 0.5119, 0.4481], ["Ge", 0.7495, 0.7193, 0.4438], ["Ge", 0.1359, 0.3746, 0.4021], ["Ge", 0.3786, 0.1184, 0.4045], ["Ge", 0.1257, 0.8686, 0.4029], ["Ge", 0.3818, 0.6187, 0.4066], ["Ge", 0.6255, 0.3746, 0.3979], ["Ge", 0.8716, 0.1338, 0.4002], ["Ge", 0.6307, 0.8682, 0.4048], ["Ge", 0.8833, 0.6196, 0.397], ["Ge", 0.0029, 0.2556, 0.3575], ["Ge", 0.251, 0.9979, 0.3589], ["Ge", 0.0011, 0.7529, 0.356], ["Ge", 0.2574, 0.501, 0.3583], ["Ge", 0.4959, 0.2473, 0.3575], ["Ge", 0.7492, 0.9988, 0.3583], ["Ge", 0.4999, 0.749, 0.3598], ["Ge", 0.7523, 0.4978, 0.3553], ["Ge", 0.125, 0.125, 0.3122], ["Ge", 0.375, 0.375, 0.3122], ["Ge", 0.125, 0.625, 0.3122], ["Ge", 0.375, 0.875, 0.3122], ["Ge", 0.625, 0.125, 0.3122], ["Ge", 0.875, 0.375, 0.3122], ["Ge", 0.625, 0.625, 0.3122], ["Ge", 0.875, 0.875, 0.3122], ["Ge", 0.0, 0.0, 0.2676], ["Ge", 0.25, 0.25, 0.2676], ["Ge", 0.0, 0.5, 0.2676], ["Ge", 0.25, 0.75, 0.2676], ["Ge", 0.5, 0.0, 0.2676], ["Ge", 0.75, 0.25, 0.2676], ["Ge", 0.5, 0.5, 0.2676], ["Ge", 0.75, 0.75, 0.2676], ["Ge", 0.125, 0.375, 0.223], ["Ge", 0.375, 0.125, 0.223], ["Ge", 0.125, 0.875, 0.223], ["Ge", 0.375, 0.625, 0.223], ["Ge", 0.625, 0.375, 0.223], ["Ge", 0.875, 0.125, 0.223], ["Ge", 0.625, 0.875, 0.223], ["Ge", 0.875, 0.625, 0.223], ["Ge", 0.0, 0.25, 0.1784], ["Ge", 0.25, 0.0, 0.1784], ["Ge", 0.0, 0.75, 0.1784], ["Ge", 0.25, 0.5, 0.1784], ["Ge", 0.5, 0.25, 0.1784], ["Ge", 0.75, 0.0, 0.1784], ["Ge", 0.5, 0.75, 0.1784], ["Ge", 0.75, 0.5, 0.1784], ["Ge", 0.125, 0.125, 0.1338], ["Ge", 0.375, 0.375, 0.1338], ["Ge", 0.125, 0.625, 0.1338], ["Ge", 0.375, 0.875, 0.1338], ["Ge", 0.625, 0.125, 0.1338], ["Ge", 0.875, 0.375, 0.1338], ["Ge", 0.625, 0.625, 0.1338], ["Ge", 0.875, 0.875, 0.1338], ["Ge", 0.0029, 0.9965, 0.0878], ["Ge", 0.2517, 0.2443, 0.086], ["Ge", 0.9949, 0.5029, 0.0882], ["Ge", 0.2454, 0.7548, 0.0892], ["Ge", 0.4891, 0.005, 0.086], ["Ge", 0.7539, 0.2502, 0.087], ["Ge", 0.5017, 0.4968, 0.0885], ["Ge", 0.7465, 0.7558, 0.0895], ["Ge", 0.1167, 0.3679, 0.0462], ["Ge", 0.3754, 0.1302, 0.0315], ["Ge", 0.1541, 0.9037, 0.0421], ["Ge", 0.3728, 0.6252, 0.0477], ["Ge", 0.6278, 0.3744, 0.0419], ["Ge", 0.8769, 0.1218, 0.0421], ["Ge", 0.6194, 0.8805, 0.0458], ["Ge", 0.8723, 0.6375, 0.0445], ["Ge", 0.0121, 0.2381, 0.9959], ["Ge", 0.2494, 0.075, 0.9639], ["Ge", 0.027, 0.7522, 0.0075], ["Ge", 0.2619, 0.4777, 0.0078], ["Ge", 0.5308, 0.2426, 0.9894], ["Ge", 0.7245, 0.0185, 0.0004], ["Ge", 0.5137, 0.7346, 0.0042], ["Ge", 0.7264, 0.5327, 0.001], ["O", 0.5231, 0.1453, 0.7663], ["Ti", 0.7654, 0.4682, 0.8127], ["O", 0.2876, 0.5139, 0.7142], ["O", 0.4061, 0.7715, 0.8644], ["Ti", 0.8546, 0.8856, 0.5212], ["O", 0.0218, 0.7566, 0.9497], ["Ti", 0.8861, 0.4235, 0.9185], ["O", 0.5329, 0.6331, 0.7183], ["O", 0.3271, 0.2176, 0.8195], ["Ti", 0.9606, 0.4591, 0.6106], ["O", 0.3743, 0.3773, 0.99], ["Ti", 0.5844, 0.3507, 0.5397], ["O", 0.4779, 0.7713, 0.7835], ["O", 0.4902, 0.1267, 0.6705], ["O", 0.434, 0.339, 0.5647], ["O", 0.4619, 0.7037, 0.5483], ["Ti", 0.7935, 0.1908, 0.6119], ["O", 0.2777, 0.8663, 0.5752], ["O", 0.8653, 0.5699, 0.8404], ["Ti", 0.8053, 0.2122, 0.8469], ["O", 0.0544, 0.7679, 0.8567], ["Ti", 0.214, 0.3589, 0.8376], ["O", 0.1084, 0.6142, 0.9997], ["O", 0.5774, 0.1866, 0.5371], ["O", 0.2787, 0.2649, 0.4981], ["Ti", 0.0986, 0.8902, 0.8168], ["Ti", 0.8832, 0.3597, 0.5222], ["Ti", 0.2812, 0.8134, 0.6345], ["O", 0.3779, 0.0016, 0.8239], ["Ti", 0.73, 0.7505, 0.6618], ["O", 0.4216, 0.7496, 0.6273], ["O", 0.856, 0.813, 0.6362], ["Ti", 0.2487, 0.1064, 0.8574], ["Ti", 0.3862, 0.7034, 0.9145], ["O", 0.6517, 0.0672, 0.609], ["Ti", 0.9661, 0.936, 0.6338], ["O", 0.9325, 0.1994, 0.8139], ["O", 0.6012, 0.4456, 0.6723], ["O", 0.3326, 0.1105, 0.5772], ["O", 0.8575, 0.0852, 0.6529], ["O", 0.8449, 0.4757, 0.7633], ["Ti", 0.677, 0.1693, 0.7703], ["O", 0.2104, 0.1228, 0.6528], ["O", 0.2212, 0.7063, 0.9144], ["O", 0.7779, 0.4904, 0.9508], ["O", 0.1598, 0.3484, 0.6805], ["O", 0.0058, 0.1655, 0.7321], ["Ti", 0.6072, 0.0386, 0.5514], ["O", 0.782, 0.6847, 0.712], ["O", 0.1532, 0.06, 0.7973], ["Ti", 0.5369, 0.9792, 0.6364], ["Ti", 0.3389, 0.0774, 0.689], ["Ti", 0.2567, 0.3507, 0.7251], ["O", 0.7124, 0.8128, 0.7793], ["O", 0.1836, 0.9493, 0.8646], ["O", 0.4466, 0.5567, 0.9187], ["O", 0.165, 0.3334, 0.7748], ["O", 0.504, 0.9346, 0.5804], ["Ti", 0.3079, 0.2548, 0.5549], ["Ti", 0.607, 0.6933, 0.766], ["O", 0.947, 0.2971, 0.6255], ["Ti", 0.6878, 0.4505, 0.6205], ["O", 0.6416, 0.6519, 0.6272], ["Ti", 0.9077, 0.6053, 0.7383], ["O", 0.1255, 0.6229, 0.4666], ["O", 0.5252, 0.4233, 0.4929], ["O", 0.3608, 0.9497, 0.6512], ["O", 0.9499, 0.3156, 0.9526], ["Ti", 0.3734, 0.1057, 0.7777], ["O", 0.6205, 0.6357, 0.9838], ["O", 0.2093, 0.9282, 0.9502], ["O", 0.4102, 0.5329, 0.6367], ["O", 0.0046, 0.5329, 0.9087], ["O", 0.1036, 0.52, 0.6233], ["O", 0.6928, 0.2465, 0.718], ["O", 0.1817, 0.2973, 0.5906], ["O", 0.9963, 0.6659, 0.7805], ["O", 0.8129, 0.131, 0.8957], ["O", 0.1421, 0.0382, 0.5385], ["O", 0.2207, 0.8142, 0.793], ["O", 0.7096, 0.3023, 0.8041], ["O", 0.843, 0.7575, 0.4864], ["O", 0.825, 0.1273, 0.5635], ["Ti", 0.1115, 0.8621, 0.9123], ["O", 0.2955, 0.1919, 0.7308], ["Ti", 0.1155, 0.6055, 0.9409], ["O", 0.7761, 0.0406, 0.7469], ["O", 0.131, 0.2315, 0.8537], ["Ti", 0.9904, 0.09, 0.5459], ["O", 0.6332, 0.1258, 0.9765], ["O", 0.4475, 0.7881, 0.9574], ["O", 0.9772, 0.9375, 0.6927], ["O", 0.6429, 0.621, 0.4649], ["O", 0.2929, 0.1231, 0.9112], ["O", 0.3053, 0.8015, 0.4897], ["O", 0.8277, 0.5179, 0.6342], ["Ti", 0.8351, 0.9763, 0.9064], ["O", 0.1246, 0.1196, 0.4546], ["Ti", 0.0165, 0.6171, 0.8351], ["O", 0.4336, 0.3541, 0.7092], ["O", 0.9522, 0.9231, 0.794], ["Ti", 0.3977, 0.8425, 0.5357], ["O", 0.9872, 0.2385, 0.5239], ["O", 0.7107, 0.9392, 0.5245], ["O", 0.7426, 0.3087, 0.4932], ["O", 0.9919, 0.9642, 0.9095], ["Ti", 0.4983, 0.6291, 0.6004], ["O", 0.72, 0.084, 0.8197], ["O", 0.3159, 0.3829, 0.8797], ["Ti", 0.2018, 0.0207, 0.5906], ["O", 0.9419, 0.9988, 0.4914], ["O", 0.0188, 0.5625, 0.7012], ["O", 0.6635, 0.2796, 0.6343], ["O", 0.6445, 0.5662, 0.7993], ["O", 0.9475, 0.4758, 0.556], ["O", 0.6261, 0.8764, 0.6651], ["O", 0.2306, 0.4902, 0.9511], ["Ti", 0.1591, 0.5563, 0.6753], ["Ti", 0.0685, 0.1909, 0.7843], ["Ti", 0.5747, 0.2797, 0.6847], ["Ti", 0.1104, 0.2424, 0.6355], ["O", 0.1227, 0.8972, 0.6273], ["O", 0.0427, 0.0957, 0.6042], ["O", 0.9341, 0.9198, 0.5689], ["O", 0.1105, 0.1451, 0.9692], ["O", 0.5879, 0.4922, 0.5768], ["O", 0.2098, 0.7035, 0.6674], ["O", 0.7542, 0.3513, 0.5714], ["O", 0.4852, 0.9678, 0.5029], ["O", 0.5106, 0.2996, 0.9374], ["O", 0.9344, 0.4392, 0.4754], ["O", 0.8136, 0.3676, 0.8693], ["O", 0.1279, 0.4985, 0.8351], ["O", 0.7768, 0.935, 0.9577], ["O", 0.6328, 0.1146, 0.4565], ["Ti", 0.4535, 0.5165, 0.6911], ["Ti", 0.3682, 0.8396, 0.8152], ["Ti", 0.7933, 0.9309, 0.8037], ["O", 0.3559, 0.9883, 0.7356], ["Ti", 0.3913, 0.4092, 0.9301], ["Ti", 0.8981, 0.0629, 0.71], ["O", 0.7907, 0.8948, 0.8599]]}, "structure_after_r2scan": {"lattice_angstrom": [[11.361, 0.0, 0.0], [0.0, 11.361, 0.0], [0.0, 0.0, 31.837]], "sites_fractional": [["Ge", 0.0104, 0.0226, 0.4409], ["Ge", 0.2312, 0.2255, 0.4464], ["Ge", 0.0263, 0.5202, 0.4404], ["Ge", 0.2293, 0.7249, 0.4479], ["Ge", 0.5225, 0.0125, 0.4499], ["Ge", 0.7219, 0.243, 0.4496], ["Ge", 0.5327, 0.5158, 0.4442], ["Ge", 0.7433, 0.7184, 0.4452], ["Ge", 0.1351, 0.3742, 0.4014], ["Ge", 0.3782, 0.1197, 0.4048], ["Ge", 0.1225, 0.8691, 0.4037], ["Ge", 0.3771, 0.6228, 0.4049], ["Ge", 0.6271, 0.3747, 0.399], ["Ge", 0.868, 0.1381, 0.4031], ["Ge", 0.6304, 0.8706, 0.4057], ["Ge", 0.8804, 0.6221, 0.3983], ["Ge", 0.0008, 0.254, 0.3575], ["Ge", 0.2501, 0.997, 0.3587], ["Ge", 0.0003, 0.7525, 0.3558], ["Ge", 0.2563, 0.5004, 0.357], ["Ge", 0.4973, 0.2477, 0.3573], ["Ge", 0.75, 0.001, 0.3588], ["Ge", 0.5005, 0.7511, 0.359], ["Ge", 0.7529, 0.4979, 0.3553], ["Ge", 0.125, 0.125, 0.3122], ["Ge", 0.375, 0.375, 0.3122], ["Ge", 0.125, 0.625, 0.3122], ["Ge", 0.375, 0.875, 0.3122], ["Ge", 0.625, 0.125, 0.3122], ["Ge", 0.875, 0.375, 0.3122], ["Ge", 0.625, 0.625, 0.3122], ["Ge", 0.875, 0.875, 0.3122], ["Ge", 0.0, 0.0, 0.2676], ["Ge", 0.25, 0.25, 0.2676], ["Ge", 0.0, 0.5, 0.2676], ["Ge", 0.25, 0.75, 0.2676], ["Ge", 0.5, 0.0, 0.2676], ["Ge", 0.75, 0.25, 0.2676], ["Ge", 0.5, 0.5, 0.2676], ["Ge", 0.75, 0.75, 0.2676], ["Ge", 0.125, 0.375, 0.223], ["Ge", 0.375, 0.125, 0.223], ["Ge", 0.125, 0.875, 0.223], ["Ge", 0.375, 0.625, 0.223], ["Ge", 0.625, 0.375, 0.223], ["Ge", 0.875, 0.125, 0.223], ["Ge", 0.625, 0.875, 0.223], ["Ge", 0.875, 0.625, 0.223], ["Ge", 0.0, 0.25, 0.1784], ["Ge", 0.25, 0.0, 0.1784], ["Ge", 0.0, 0.75, 0.1784], ["Ge", 0.25, 0.5, 0.1784], ["Ge", 0.5, 0.25, 0.1784], ["Ge", 0.75, 0.0, 0.1784], ["Ge", 0.5, 0.75, 0.1784], ["Ge", 0.75, 0.5, 0.1784], ["Ge", 0.125, 0.125, 0.1338], ["Ge", 0.375, 0.375, 0.1338], ["Ge", 0.125, 0.625, 0.1338], ["Ge", 0.375, 0.875, 0.1338], ["Ge", 0.625, 0.125, 0.1338], ["Ge", 0.875, 0.375, 0.1338], ["Ge", 0.625, 0.625, 0.1338], ["Ge", 0.875, 0.875, 0.1338], ["Ge", 0.0026, 0.9967, 0.0878], ["Ge", 0.2499, 0.2457, 0.0869], ["Ge", 0.9933, 0.5049, 0.0893], ["Ge", 0.2448, 0.7558, 0.0896], ["Ge", 0.4881, 0.0061, 0.0867], ["Ge", 0.7533, 0.2515, 0.0873], ["Ge", 0.5012, 0.4984, 0.0891], ["Ge", 0.746, 0.7561, 0.0901], ["Ge", 0.1156, 0.372, 0.0476], ["Ge", 0.3747, 0.1347, 0.0333], ["Ge", 0.1565, 0.9068, 0.0426], ["Ge", 0.3724, 0.6272, 0.0479], ["Ge", 0.6294, 0.3795, 0.0424], ["Ge", 0.8771, 0.1236, 0.0417], ["Ge", 0.6194, 0.8823, 0.0467], ["Ge", 0.8734, 0.6395, 0.0448], ["Ge", 0.0132, 0.2438, 0.9973], ["Ge", 0.2503, 0.0789, 0.967], ["Ge", 0.0334, 0.7508, 0.0112], ["Ge", 0.2599, 0.4807, 0.0094], ["Ge", 0.5265, 0.2499, 0.9929], ["Ge", 0.7206, 0.0228, 0.0015], ["Ge", 0.5143, 0.7367, 0.0055], ["Ge", 0.7284, 0.5359, 0.0017], ["O", 0.5324, 0.1438, 0.7713], ["Ti", 0.7748, 0.4691, 0.8129], ["O", 0.3012, 0.5083, 0.7133], ["O", 0.4132, 0.7707, 0.864], ["Ti", 0.8515, 0.8863, 0.5223], ["O", 0.0263, 0.7568, 0.953], ["Ti", 0.8879, 0.4292, 0.9189], ["O", 0.5415, 0.6285, 0.7159], ["O", 0.3331, 0.2176, 0.8223], ["Ti", 0.9554, 0.4413, 0.609], ["O", 0.372, 0.3787, 0.9918], ["Ti", 0.5547, 0.3551, 0.5357], ["O", 0.4939, 0.7696, 0.7821], ["O", 0.4983, 0.1148, 0.6716], ["O", 0.413, 0.3555, 0.5632], ["O", 0.4731, 0.698, 0.5458], ["Ti", 0.8079, 0.1921, 0.6137], ["O", 0.2853, 0.8591, 0.575], ["O", 0.8657, 0.5744, 0.8429], ["Ti", 0.8201, 0.214, 0.8458], ["O", 0.0596, 0.7709, 0.8592], ["Ti", 0.2182, 0.3591, 0.839], ["O", 0.1135, 0.6124, 0.0014], ["O", 0.5654, 0.1933, 0.5411], ["O", 0.2725, 0.2615, 0.4981], ["Ti", 0.1077, 0.8917, 0.8191], ["Ti", 0.8949, 0.3623, 0.522], ["Ti", 0.2907, 0.8043, 0.6336], ["O", 0.3828, 0.999, 0.827], ["Ti", 0.7413, 0.7345, 0.6602], ["O", 0.432, 0.7385, 0.625], ["O", 0.8688, 0.7969, 0.6371], ["Ti", 0.2548, 0.1105, 0.861], ["Ti", 0.3901, 0.7071, 0.9154], ["O", 0.6538, 0.0599, 0.6076], ["Ti", 0.9736, 0.9263, 0.6331], ["O", 0.9502, 0.2027, 0.8136], ["O", 0.6167, 0.4376, 0.673], ["O", 0.3321, 0.1104, 0.5772], ["O", 0.8655, 0.0713, 0.6527], ["O", 0.8634, 0.4757, 0.7656], ["Ti", 0.6868, 0.1673, 0.7702], ["O", 0.2204, 0.1134, 0.6563], ["O", 0.2257, 0.711, 0.917], ["O", 0.7789, 0.4964, 0.9505], ["O", 0.1732, 0.3425, 0.6821], ["O", 0.0156, 0.1571, 0.7296], ["Ti", 0.5964, 0.0397, 0.5508], ["O", 0.7836, 0.6789, 0.7134], ["O", 0.1645, 0.0619, 0.7975], ["Ti", 0.5467, 0.9688, 0.6357], ["Ti", 0.3488, 0.065, 0.6914], ["Ti", 0.2727, 0.3465, 0.7255], ["O", 0.7285, 0.8073, 0.78], ["O", 0.1743, 0.961, 0.8676], ["O", 0.4484, 0.5615, 0.9227], ["O", 0.1762, 0.3306, 0.7749], ["O", 0.5031, 0.9298, 0.5807], ["Ti", 0.2976, 0.2534, 0.5543], ["Ti", 0.6219, 0.6915, 0.763], ["O", 0.9591, 0.282, 0.6342], ["Ti", 0.7008, 0.4465, 0.6207], ["O", 0.6512, 0.6369, 0.6237], ["Ti", 0.9176, 0.6084, 0.7405], ["O", 0.1228, 0.6213, 0.4673], ["O", 0.5037, 0.4215, 0.4877], ["O", 0.3718, 0.9343, 0.6549], ["O", 0.951, 0.3239, 0.9539], ["Ti", 0.3807, 0.1035, 0.7807], ["O", 0.6224, 0.6397, 0.9857], ["O", 0.2103, 0.933, 0.9518], ["O", 0.4262, 0.5208, 0.6339], ["O", 0.0064, 0.5396, 0.9095], ["O", 0.097, 0.5004, 0.6269], ["O", 0.6993, 0.2341, 0.7158], ["O", 0.1782, 0.2916, 0.5919], ["O", 0.9985, 0.6741, 0.7832], ["O", 0.8221, 0.1354, 0.8951], ["O", 0.1455, 0.0263, 0.5374], ["O", 0.2312, 0.8132, 0.7966], ["O", 0.7234, 0.3017, 0.8023], ["O", 0.8307, 0.756, 0.49], ["O", 0.8379, 0.1283, 0.5659], ["Ti", 0.1099, 0.8658, 0.9153], ["O", 0.3094, 0.1865, 0.7324], ["Ti", 0.1189, 0.6088, 0.9424], ["O", 0.7849, 0.0347, 0.7474], ["O", 0.1405, 0.2344, 0.859], ["Ti", 0.996, 0.0886, 0.5452], ["O", 0.6285, 0.1325, 0.9803], ["O", 0.4485, 0.7918, 0.9584], ["O", 0.9841, 0.9261, 0.693], ["O", 0.6368, 0.618, 0.4652], ["O", 0.301, 0.1251, 0.9148], ["O", 0.3042, 0.7915, 0.4908], ["O", 0.8386, 0.5193, 0.6372], ["Ti", 0.8326, 0.9798, 0.9072], ["O", 0.1246, 0.1161, 0.4565], ["Ti", 0.0183, 0.6189, 0.8376], ["O", 0.4452, 0.3471, 0.707], ["O", 0.9632, 0.9267, 0.7954], ["Ti", 0.4015, 0.8348, 0.5335], ["O", 0.9976, 0.237, 0.5247], ["O", 0.7107, 0.9493, 0.5264], ["O", 0.7402, 0.3161, 0.4997], ["O", 0.987, 0.9634, 0.917], ["Ti", 0.507, 0.6213, 0.5972], ["O", 0.7351, 0.0854, 0.8193], ["O", 0.3203, 0.3905, 0.88], ["Ti", 0.2069, 0.0111, 0.5885], ["O", 0.9409, 0.9983, 0.4928], ["O", 0.0346, 0.5652, 0.7063], ["O", 0.666, 0.2734, 0.6309], ["O", 0.6538, 0.5644, 0.7968], ["O", 0.9672, 0.4758, 0.5541], ["O", 0.6395, 0.8616, 0.6623], ["O", 0.2302, 0.4903, 0.9523], ["Ti", 0.1648, 0.5438, 0.6753], ["Ti", 0.08, 0.1884, 0.7808], ["Ti", 0.583, 0.271, 0.6821], ["Ti", 0.1191, 0.2318, 0.6386], ["O", 0.1312, 0.8891, 0.6273], ["O", 0.0535, 0.0867, 0.6042], ["O", 0.9332, 0.9156, 0.5704], ["O", 0.1147, 0.1548, 0.9702], ["O", 0.6066, 0.4744, 0.5728], ["O", 0.2205, 0.6883, 0.6634], ["O", 0.8084, 0.3527, 0.5837], ["O", 0.483, 0.9653, 0.5029], ["O", 0.5108, 0.3068, 0.9403], ["O", 0.9383, 0.433, 0.4738], ["O", 0.8211, 0.369, 0.8686], ["O", 0.125, 0.4978, 0.8359], ["O", 0.7607, 0.9417, 0.9562], ["O", 0.63, 0.1208, 0.4627], ["Ti", 0.4654, 0.5106, 0.689], ["Ti", 0.3825, 0.838, 0.8142], ["Ti", 0.8043, 0.9298, 0.8037], ["O", 0.3661, 0.9822, 0.7401], ["Ti", 0.3912, 0.4132, 0.9321], ["Ti", 0.9057, 0.0521, 0.7093], ["O", 0.7968, 0.8967, 0.8601]]}, "definitions": "The barrier for holes is the channel's valence edge less the insulator's, and that for electrons is the insulator's conduction edge less the channel's. By our own rule, the glass's valence edge passes over one filled level for every 20 anions, which in oxides usually puts it 0.2 to 0.7 eV under the highest, and with nitrogen can put it further. Its conduction edge passes over up to as many empty levels that are spread over fewer than ten atoms.", "run_times": ["r²SCAN and HSE06 on the channel's crystal in our DFT code (8 atoms): 44 s on 16 vCPUs (Intel Xeon).", "melt, quench and vibrations of the glass with PET-MAD, 6 runs (105 atoms): 1,273 to 3,228 s each on 4 vCPUs (AMD EPYC, Intel Xeon).", "r²SCAN relaxation of the glass in our DFT code, 6 runs (105 atoms): 143 to 1,404 s each on 16 vCPUs (AMD EPYC, Intel Xeon).", "levels of the glass in our DFT code, once with HSE06 and twice with dielectric-dependent PBE0, 6 runs (105 atoms): 282 to 732 s each on 16 vCPUs (AMD EPYC).", "melt and quench of the insulator on the channel with PET-MAD, 10 runs (230 atoms): 546 to 1,151 s each on 16 vCPUs (AMD EPYC, Intel Xeon).", "r²SCAN relaxation of the stack in our DFT code, 10 runs (230 atoms): 224 to 449 s each on 16 vCPUs (AMD EPYC, Intel Xeon)."]}